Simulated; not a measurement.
{"formula": "SrLaMn2O6", "space_group": "Imm2", "property": "magnetic ground state among collinear orders", "method": {"name": "r²SCAN+U (U = 1.7 eV on Mn)", "program": "dft", "known_error": "On oxides and halides with a U in our tests, it told rightly whether a magnet has a net moment or is an antiferromagnet in 158 of 184, missed measured ordered moments by 0.3 μB on average, and gave an order to 10 of 11 that really have none. Its competing phases and elements may have used any of our builds. Put on one zero, their energies agreed within 0.13 meV per atom in nine of ten, but about one magnetic run in fifty ended in another state."}, "notes": ["The moments are spins alone, and a site's is that within a sphere whose radius is about 0.4 of its atom's shortest bond.", "The polarisation is averaged over about 0.1 eV."], "caution": "Some of these results are doubtful; see the notes after them.", "values": {"magnetic_order": "ferromagnetic", "kind_of_order_is_decided_in_this_method": true, "net_moment_μB_per_formula_unit": 7.0, "magnetisation_T": 0.71, "site_moments_μB": {"Mn": 3.11}, "spin_polarisation_at_fermi_level_percent": 100, "whole_band_gap_of_the_insulating_spin_eV": 3.24, "list_of_orders": [{"order": "parallel spins", "energy_meV_per_magnetic_atom": 0}, {"order": "spins opposed in half of the Mn–Mn pairs at 3.85 Å, none at 3.87 Å and none at 5.49 Å", "energy_meV_per_magnetic_atom": 32}, {"order": "spins opposed in all of the Mn–Mn pairs at 3.85 Å, none at 3.87 Å and none at 5.49 Å", "energy_meV_per_magnetic_atom": 49}, {"order": "spins opposed in none of the Mn–Mn pairs at 3.85 Å, half at 3.87 Å and all at 5.49 Å", "energy_meV_per_magnetic_atom": 61}, {"order": "spins opposed in all of the Mn–Mn pairs at 3.85 Å, all at 3.87 Å and none at 5.49 Å", "energy_meV_per_magnetic_atom": 358}]}, "structure": {"cell": {"a": 5.458, "b": 7.675, "c": 5.502}, "sites": [["Sr", "2a", 0, 0, 0], ["La", "2b", 0, 0.5, 0.0033], ["Mn", "4d", 0, 0.2499, 0.5004], ["O", "2a", 0, 0, 0.4585], ["O", "2b", 0, 0.5, 0.554], ["O", "8e", 0.2462, 0.2746, 0.2463]], "relaxed_in": "r²SCAN+U (U = 1.7 eV on Mn)", "starting_structure": "a guess, made by putting other elements into another crystal's structure, and relaxing or resizing it with learned potentials"}, "ground_state": {"method": "r²SCAN+U", "program": "dft", "energy_above_hull_meV_per_atom": 0}, "notes_on_the_results": {"notes": ["By their coarse meshes of k-points, the list's energies can be several meV off.", "The crystal's relaxation began in space group Pmn2_1 with 20 atoms in the primitive cell, and ended within 0.03 Å of the higher symmetry of space group Imm2.", "The pairs that O bridges at over 140° are Mn–O–Mn at 3.84 Å (163 to 166°) and 3.87 Å (169°).", "This is the lowest state found from 15 collinear starts. The list's distances and energies, per Mn, are from rougher runs with fewer k-points, on the structure relaxed from parallel spins. With the two compared states relaxed and with the full k-points, the best other state of short period (spins opposed in all of the pairs at 3.85 Å, none at 3.87 Å and none at 5.49 Å) lies 30 meV per Mn higher. An order that turns over less often, as with two layers up and two down, or unevenly, as with one spin in four, lies closer to parallel spins, at +24 meV per Mn with the full k-points, but isn't counted as the best other state. The list leaves out further states, from +107 up.", "The best other state, which lay at +49 meV per Mn in the rougher runs, has relaxed into a structure that differs from the ground state's by a strain of up to 1.6%. A start with parallel spins that is relaxed from there reaches no clearly lower form.", "The electrons with a U may settle in several states, and this is the lowest that a search found in this cell.", "It is a half-metal, with its gap in the minority spin.", "The crystal comes out as a metal with its U, which suits insulators: a U favours moments, and an order of charges or orbitals that would open a gap can be missed."]}}